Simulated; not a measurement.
{"formula": "MnNiIrAl", "space_group": "F-43m", "property": "Bader charges", "method": {"name": "r²SCAN, with Bader's analysis of the density", "program": "our DFT code", "known_error": "In our tests on over 100 crystals, our DFT code's and VASP's mean charges of an element differed by 0.01 e in the median, and by about 0.3 e at most, in perchlorates, where our DFT code's match a calculation with all the electrons."}, "notes": ["A Bader charge is not an oxidation state: in a salt it's usually smaller, and in an alloy it also counts how the atoms share the space.", "Our own script averages the atoms' charges, and gives any maximum of the density on a bond between two like atoms of a non-metal or metalloid to those atoms.", "Electrons between the atoms, as in an electride, count as an atom's unless the density has a maximum there.", "The values leave out spin–orbit coupling.", "The remaining notes are on the crystal's structure and ground state.", "r²SCAN can give a metal moments that are too large, or that the real one lacks, and can choose the wrong order."], "values": {"mean_charges_e": {"Mn": 0.81, "Ni": -0.44, "Ir": -2.42, "Al": 2.05}, "mean_basin_volumes_Å3": {"Mn": 9.9, "Ni": 13.3, "Ir": 23.9, "Al": 5.2}}, "structure": {"cell": {"a": 5.936}, "sites": [["Mn", "4a", 0, 0, 0], ["Ni", "4c", 0.25, 0.25, 0.25], ["Ir", "4d", 0.75, 0.75, 0.75], ["Al", "4b", 0.5, 0.5, 0.5]], "relaxed_in": "r²SCAN", "starting_structure": "a calculated one from the Alexandria database"}, "ground_state": {"method": "r²SCAN", "program": "our DFT code", "energy_above_hull_meV_per_atom": 12, "magnetic_order": "ferromagnetic"}, "run_times": {"this_property": ["Our DFT code, r²SCAN single point with Bader charges (4 atoms, 16×16×16 k-mesh, spin-polarised): 25 s on 4 vCPUs (AMD EPYC)."]}}